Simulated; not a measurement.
{"formula": "Ti4VAl3", "space_group": "Pmma", "property": "orbital make-up of the electronic states", "method": {"name": "r²SCAN, with Löwdin's projections of the states", "program": "our DFT code", "known_error": "In our tests on 61 crystals, our DFT code and VASP agreed within 0.05 eV on a centre and 1 point on a share nine times in ten, but another choice of orbitals often changes a share by 10 to 60% of itself, and typically moves a centre by 0.1 eV, or by 0.3 for an early metal's d and 0.7 for a metal's p."}, "notes": ["Our DFT code projects the states on free atoms' orbitals, made orthogonal by Löwdin's method, and our own script averages over energy, so counts and shares are approximate.", "A shell's centre is the mean energy of the middle 80% of its filled states, over all its element's atoms, and its marks are the means around their 10% and 90% points. Its count includes its share of the bonds, so a formally empty shell has one too.", "Energies are from the Fermi level, and states are counted down to −17 eV. A shell may have gaps between its marks, so its centre is a mean and needn't be a level. Weight in a distant band can pull a mark far out, and the centre too.", "Densities of states are of both spins, and are converged to about 5%, except beside narrow peaks and in dips. Those at the Fermi level are averaged over about 0.1 eV, so beside a steep edge they take in its tail.", "The rest of the states lies in shells that aren't named, such as most elements' outer s, or in no orbital, as between the atoms. Most metals' empty p shells aren't projected on, so their neighbours' counts and shares take in part of that weight.", "The remaining notes are on the crystal's structure and ground state.", "r²SCAN can give a metal moments that are too large, or that the real one lacks, and can choose the wrong order."], "structure": {"cell": {"a": 9.218, "b": 5.745, "c": 4.891}, "sites": [["Ti", "4g", 0, 0.2448, 0], ["Ti", "4k", 0.25, 0.2469, 0.3404], ["V", "2c", 0, 0, 0.5], ["Al", "2d", 0, 0.5, 0.5], ["Al", "2e", 0.25, 0, 0.8333], ["Al", "2f", 0.25, 0.5, 0.8352]], "relaxed_in": "r²SCAN", "starting_structure": "a calculated one from the Alexandria database"}, "values": {"filled_shells": {"Ti 3d": {"electrons_per_atom": 3.0, "centre_eV": -1.58, "lower_mark_eV": -3.7, "upper_mark_eV": -0.5}, "V 3d": {"electrons_per_atom": 3.8, "centre_eV": -1.64, "lower_mark_eV": -3.0, "upper_mark_eV": -0.7}, "Al 3p": {"electrons_per_atom": 2.5, "centre_eV": -2.93, "lower_mark_eV": -6.1, "upper_mark_eV": -1.0}}, "states_at_the_fermi_level_per_eV_per_atom": 0.5, "mean_states_per_eV_per_atom_in_ranges_from_the_fermi_level": {"−1.5 to 0 eV": 0.84, "−0.3 to 0 eV": 0.38, "0 to 0.3 eV": 0.71, "0 to 1.5 eV": 0.97}, "shares_at_the_fermi_level_percent": {"Ti 3d": 68, "Al 3p": 12, "V 3d": 12, "the rest": 9}, "states_at_the_fermi_level_per_eV_per_atom_of_its_element": {"Ti 3d": 0.68, "V 3d": 0.47, "Al 3p": 0.16}}, "ground_state": {"method": "r²SCAN", "program": "our DFT code", "energy_above_hull_meV_per_atom": 10, "magnetic_order": "antiferromagnetic"}, "notes_on_the_results": {"notes": ["Within 1.5 eV of the Fermi level the density of states, per eV and atom and averaged over about 0.1 eV, is highest (1.28) at +1.35 eV. Within 1.5 eV of the Fermi level it is lowest (0.36) at −0.20 eV."]}, "run_times": {"this_property": ["Our DFT code, r²SCAN single point with density of states (32 atoms, 84 k-points, 588-point k-mesh for the density of states, spin-polarised): 2.5 min on 16 vCPUs (AMD EPYC)."]}}